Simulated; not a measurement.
{"formula": "YMnCo", "space_group": "Imma", "property": "relaxed structure and formation energy", "method": {"name": "r²SCAN", "program": "dft", "known_error": "On magnetic metals in our tests, it missed measured formation enthalpies by 0.08 eV per atom and volumes by 2% on average. Its competing phases and elements may have used any of our builds. Put on one zero, their energies agreed within 0.13 meV per atom in nine of ten, but about one magnetic run in fifty ended in another state."}, "notes": ["A learned potential took the relaxation's first steps, and DFT finished it. No distortion of lower symmetry was looked for, except any that an order of spins or orbitals brings, so the crystal may be unstable against one.", "The hull is built from a list of measured and predicted phases of these elements, in the same method. Most of those were relaxed by a learned potential and then loosely by DFT, which in a few left the potential's cell as it was.", "In our tests the cohesive energies of 22 transition metals missed by 0.4 eV per atom on average, and a compound carries its elements' errors in proportion.", "The states at the Fermi level are averaged over about 0.1 eV.", "The formation energy is relative to hcp Y (ferromagnetic in r²SCAN, unlike the real metal; the moments lower that metal by about 40 meV per Y atom), antiferromagnetic δ-Mn (lower in r²SCAN than its usual form) and ferromagnetic fcc Co (lower in r²SCAN than its usual form).", "Our list of phases has no other structure of this formula, so none was compared.", "The relaxed crystal is itself among the listed phases, one from the Materials Project.", "r²SCAN puts the magnetic metals Cr, Fe and Co too low in energy beside many of their compounds, so one that has been made can seem unstable, most of all where that element is among its competing phases. In our tests, the formation energies of CoSb, Co₂P, Zr₂Co, HfCo₂, FeGe, FeSi and Cr₃Si lay about 0.1 to 0.2 eV per atom above measured ones, but those of Pt's alloys with Cr or Fe (CrPt₃, FePt, FePt₃ and Fe₃Pt) lay about as far below.", "r²SCAN can give a metal moments that are too large, or that the real one lacks, and can choose the wrong order.", "r²SCAN's large moments on Mn made several metals' volumes over 5% too large in our tests."], "structure": {"cell": {"a": 5.198, "b": 5.528, "c": 7.121}, "sites": [["Y", "4e", 0, 0.25, 0.6157], ["Mn", "4a", 0, 0, 0], ["Co", "4c", 0.25, 0.25, 0.25]], "relaxed_in": "r²SCAN", "before_relaxation": {"source": "a calculated one from the Materials Project", "space_group": "Imma", "cell": {"a": 5.204, "b": 5.328, "c": 7.218}, "sites": [["Y", "4e", 0, 0.25, 0.621], ["Mn", "4a", 0, 0, 0], ["Co", "4c", 0.25, 0.25, 0.25]]}}, "values": {"formation_energy_eV_per_atom": -0.076, "energy_above_hull_meV_per_atom": 76, "cohesive_energy_eV_per_atom": 4.1, "band_gap_eV": 0.0, "states_at_fermi_level_per_eV_per_atom": 0.65, "unenhanced_sommerfeld_coefficient_mJ_per_K2_per_mol_of_atoms": 1.54, "density_g_per_cm3": 6.58, "volume_Å3_per_atom": 17.05, "magnetic_order": "ferromagnetic", "kind_of_order_is_decided_in_this_method": true, "net_moment_μB_per_formula_unit": 3.92, "dimensions_of_bonding": 3, "is_polar": false, "nearest_neighbours_Å": {"Co–Co": 2.6, "Mn–Co": 2.6, "Y–Co": 2.91}, "neighbours": {"Y": "6 Co (2 at 2.91 and 4 at 3.20 Å), 6 Mn (4 at 3.06 and 2 at 3.07 Å) and 4 Y (2 at 3.22 and 2 at 3.23 Å)", "Mn": "4 Co at 2.60 Å, 2 Mn at 2.76 Å and 6 Y (4 at 3.06 and 2 at 3.07 Å) [icosahedron]", "Co": "2 Co at 2.60 Å, 4 Mn at 2.60 Å and 6 Y (2 at 2.91 and 4 at 3.20 Å) [icosahedron]"}, "lowest_mixture_of_other_formulas": [{"formula": "Mn2Co", "space_group": "I4/mmm", "share_of_atoms": 0.5, "formation_energy_eV_per_atom": -0.227, "structure_is_from": "our own calculations"}, {"formula": "YCo", "space_group": "R-3m", "share_of_atoms": 0.333, "formation_energy_eV_per_atom": -0.116, "structure_is_from": "the Materials Project"}, {"formula": "Y", "share_of_atoms": 0.167}], "energy_above_that_mixture_meV_per_atom": 76}, "run_times": {"relaxation_and_ground_state": ["The learned potential PET-OMat, first guess at the structure, which DFT may not use (6 atoms): 8 s on 4 vCPUs (Intel Xeon).", "r²SCAN single point, 4 runs (spin-polarised): from 11 s (6 atoms, 108 k-points) to 86 s (6 atoms, 8×8×8 k-mesh, light settings) on 4 vCPUs, summing to 3.5 min.", "r²SCAN single point (6 atoms, 8×8×8 k-mesh, spin-polarised, light settings): 24 s on one H100 GPU.", "r²SCAN relaxation, 5 runs (6 atoms, spin-polarised): from 27 s (7×7×7 k-mesh, 5 steps) to 62 s (432 k-points, 8 steps) on 4 vCPUs, summing to 3.5 min.", "r²SCAN relaxation (6 atoms, 10×10×10 k-mesh, spin-polarised, 5 steps): 4 s on one H100 GPU.", "r²SCAN relaxation, 2 runs (6 atoms, 7×7×7 k-mesh, spin-polarised, 8 steps): 24 to 25 s each on 16 vCPUs (Intel Xeon).", "r²SCAN single point, 11 runs (spin-polarised): from 14 s (6 atoms, 8×8×8 k-mesh, light settings) to 92 s (12 atoms, 256 k-points, light settings) on 4 vCPUs, summing to 10 min.", "r²SCAN single point (6 atoms, 10×10×10 k-mesh, spin-polarised): 8 s on 16 vCPUs (AMD EPYC).", "r²SCAN single point, with its SCF unconverged (6 atoms, 8×8×8 k-mesh, spin-polarised, light settings): 4.7 min on 4 vCPUs (Intel Xeon Platinum 8488C).", "r²SCAN single point (6 atoms, 96 k-points, spin-polarised): 12 s on 4 vCPUs (AMD EPYC).", "r²SCAN relaxation, 2 runs (6 atoms, 7×7×7 k-mesh, spin-polarised): 8 s (2 steps) and 20 s (7 steps) on 16 vCPUs (AMD EPYC).", "r²SCAN single point with band energies (6 atoms, 10×10×10 k-mesh, bands at 348 k-points, spin-polarised): 22 s on 16 vCPUs (AMD EPYC).", "Together these used 1.9 vCPU-hours and 28 s of an H100."]}}